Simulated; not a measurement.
{"material": "RuAl(110) on LaAlO₃(10−14) (rhombohedral perovskite structure)", "family": "metal films on oxides and halides", "design": {"metal": "RuAl(110)", "substrate": "LaAlO3(10-14)"}, "interface": "RuAl(110) on LaAlO₃(10−14) (rhombohedral perovskite structure)", "metal_structure": "caesium chloride", "model": "A clean film on a clean face, at 0 K. It is strained to a common cell with at least six of its atoms to a layer, and never to a smaller one or a multiple of that, even where the two lattices match, so it usually meets the face at many different sites. The work of adhesion is the work to part them, or twice the metal's surface energy if that is less. The contact angle follows from it by the Young–Dupré equation.", "method": "r²SCAN+rVV10 with PAW at 450 eV, in the DFT code. The learned potential PET-MAD searched for the face's reconstruction and the film's placing, and DFT relaxed the lowest that it found, with the ceramic's lower half held and the film's outer layers rigid. There is no dipole correction. Each material's crystal and surface energy, and an insulator's band edges, were calculated once beforehand, and aren't among this design's timed runs.", "check_against_measurements": {"summary": "The work of adhesion was compared with published wetting, mostly read at second hand (Harding 1970, Ogino 1973, Li 1992, Gladkikh 2015, and others). Nearly all is of liquid drops, whose works were divided by 0.78, the median ratio of the liquids' measured tensions to the calculated surface energies. On 46 pairs, changes were 0.73 J/m² off, against 0.84 for predicting none, but changes of substrate alone were no better than predicting none, and Fe, Co and Ni on silica came out about 1 J/m² too low. So the least change is supported only for a change of metal. A single contact angle, fitted to all pairs, does better, at 0.60. Pairs that reacted in the laboratory were left out, though some are allowed here, such as Ti on MgO. The angle was not scored, and the height and the barrier are unchecked. Three pairs that were found later, on Y₂O₃ and BaTiO₃, were missed by 0.4 to 0.6 J/m², and leave those figures nearly as they are. Only 16 of the listed crystals were compared, so the rest are unchecked, as are films of Sb, Bi and compounds.", "properties": {"work of adhesion": {"bar": "missed, with an error in a change of 0.73 J/m² where at most 0.45 was allowed, and 73% of signs right where 80% were needed", "least_change_taken_as_resolved": "0.8 J/m²"}}, "failed": {"a work of adhesion's change between two substrates": "an error in a change of 0.68 J/m², against a bar of 0.45 and 0.60 for predicting no change"}}, "known_limit": "The work to part is the strained film's, while the metal's surface energy is the unstrained one. The contact angle, the cap on the work of adhesion and any interface energy therefore mix the two, and may be biased where the strain changes the film's area by over 5%, as it does in this cell. The size of that bias wasn't calculated.", "warnings": ["The film is perfectly ordered, and none of its elements is let gather at a face. Its contact angle is only formal."], "work_of_adhesion_J_per_m2": 1.68, "work_to_part_J_per_m2": 1.68, "work_to_part_before_sides_relax_J_per_m2": 2.3, "work_to_part_by_PET_MAD_J_per_m2": 1.38, "given_back_as_sides_relax_J_per_m2": {"film": 0.13, "ceramic": 0.49}, "contact_angle_degrees": 112, "metal_surface_energy_J_per_m2": 2.7, "ceramic_surface_energy_mean_of_both_faces_J_per_m2": 1.85, "first_layer_above_highest_ceramic_atom_angstrom": 1.61, "first_layer_to_nearest_ceramic_atom": {"Al–O": {"least_angstrom": 1.84, "mean_angstrom": 2.21, "film_atoms": 3, "film_atoms_near_the_least": 2, "near_means_within_angstrom": 0.35}, "Al–La": {"least_angstrom": 3.32, "mean_angstrom": 3.44, "film_atoms": 3, "film_atoms_near_the_least": 3, "near_means_within_angstrom": 0.35}, "Al–Al": {"least_angstrom": 3.09, "mean_angstrom": 3.37, "film_atoms": 3, "film_atoms_near_the_least": 2, "near_means_within_angstrom": 0.35}, "Ru–O": {"least_angstrom": 2.35, "mean_angstrom": 2.57, "film_atoms": 3, "film_atoms_near_the_least": 2, "near_means_within_angstrom": 0.35}, "Ru–La": {"least_angstrom": 2.91, "mean_angstrom": 3.38, "film_atoms": 3, "film_atoms_near_the_least": 1, "near_means_within_angstrom": 0.35}, "Ru–Al": {"least_angstrom": 2.8, "mean_angstrom": 3.4, "film_atoms": 3, "film_atoms_near_the_least": 1, "near_means_within_angstrom": 0.35}}, "in_the_top_angstrom_of_a_cell_of_the_bare_face": "4 O and 2 La", "area_angstrom2": 40.5, "film_principal_strains": [0.0382, 0.0372], "angle_as_laid_between_film_shortest_in_plane_bond_and_face_shortest_repeat_degrees": 0.0, "k_mesh": [5, 4, 1], "electron_barrier_with_HSE06_edges_eV": 1.66, "ceramic_HSE06_gap_on_its_mesh_eV": 5.29, "barrier_range_over_the_middle_atoms_eV": 0.25, "barrier_definition": "The bulk's HSE06 conduction edge, lined up on the electrostatic potential at the slab's middle atoms, less the slab's r²SCAN+rVV10 Fermi level. The range is the span of those atoms' line-ups. That span is between single sites of a thin, relaxed slab, and isn't the mean's error. In 173 test designs the innermost atoms alone moved the mean by at most about 0.25 eV.", "bulk_HSE06_and_r2SCAN_edges_seconds_on_16_CPUs": 36, "crystals": ["LaAlO₃ is indexed in R-3c, with a = 5.353 Å, c = 13.077 Å, as DFT relaxed it. It started from the Crystallography Open Database's entry 1521190, which PET-MAD relaxed first.", "RuAl is indexed in Pm-3m, with a = 2.977 Å, as DFT relaxed it. It started from the Crystallography Open Database's entry 1527371, which PET-MAD relaxed first."], "structure_relaxed_by_PET_MAD": {"cell_angstrom": [[-3.093, 4.37, 0.0], [-6.174, -4.37, 0.0], [0.0, 0.0, 29.0]], "elements": ["O", "O", "La", "Al", "Al", "La", "O", "O", "O", "O", "O", "O", "La", "La", "Al", "Al", "O", "O", "O", "O", "O", "O", "La", "La", "Al", "Al", "O", "O", "O", "O", "O", "O", "La", "Al", "La", "Al", "O", "O", "O", "O", "Al", "Al", "Al", "Ru", "Ru", "Ru", "Al", "Al", "Al", "Ru", "Ru", "Ru", "Al", "Al", "Al", "Ru", "Ru", "Ru", "Al", "Al", "Al", "Ru", "Ru", "Ru"], "positions_angstrom": [[-5.192, 0.827, 5.5], [-7.125, -2.988, 5.5], [-6.18, -1.087, 6.442], [-6.291, -4.184, 6.59], [-6.043, 2.012, 6.59], [-3.085, 1.086, 6.442], [-7.694, 1.06, 6.476], [-1.564, -1.055, 6.476], [-3.945, -1.035, 7.612], [-2.294, 3.178, 7.612], [-5.43, 1.244, 8.087], [-6.812, -3.35, 8.087], [-1.53, -1.082, 9.212], [-7.708, 1.101, 9.212], [-4.616, 0.005, 9.183], [-7.71, -2.17, 9.183], [-3.015, 1.014, 9.175], [-6.226, -0.996, 9.175], [-2.43, 3.291, 10.459], [-3.884, -1.201, 10.459], [-5.257, 1.106, 10.608], [-6.884, -3.141, 10.608], [-6.143, -1.07, 11.825], [-3.068, 1.102, 11.839], [-6.168, -4.37, 11.865], [-6.142, 2.218, 11.872], [-7.637, 1.022, 11.909], [-1.591, -0.978, 11.846], [-3.92, -1.0, 13.069], [-2.328, 3.153, 13.059], [-6.824, -3.358, 13.416], [-5.38, 1.27, 13.415], [-1.513, -1.061, 14.618], [-4.581, -0.034, 14.52], [-7.685, 1.119, 14.481], [-7.732, -2.097, 14.468], [-2.99, 1.047, 14.578], [-6.195, -1.032, 14.363], [-8.472, -0.921, 15.702], [-3.853, -1.263, 15.689], [-3.378, -1.984, 17.31], [-2.514, 0.934, 17.395], [-7.546, -0.619, 17.296], [-5.1, 0.172, 17.253], [-0.895, -1.143, 17.368], [-6.15, -2.774, 17.428], [-5.577, -1.23, 19.358], [-4.572, 1.638, 19.322], [-6.625, -4.17, 19.421], [-3.014, -0.545, 19.343], [-8.159, -1.974, 19.36], [-4.051, -3.43, 19.29], [-3.537, -1.982, 21.394], [-2.509, 0.931, 21.394], [-7.656, -0.526, 21.394], [-5.083, 0.203, 21.394], [-0.963, -1.254, 21.394], [-6.11, -2.71, 21.394], [-5.596, -1.254, 23.5], [-4.569, 1.659, 23.5], [-6.624, -4.167, 23.5], [-3.023, -0.525, 23.5], [-8.17, -1.982, 23.5], [-4.05, -3.438, 23.5]]}, "structure_relaxed_by_DFT": {"cell_angstrom": [[-3.093, 4.37, 0.0], [-6.174, -4.37, 0.0], [0.0, 0.0, 29.0]], "elements": ["O", "O", "La", "Al", "Al", "La", "O", "O", "O", "O", "O", "O", "La", "La", "Al", "Al", "O", "O", "O", "O", "O", "O", "La", "La", "Al", "Al", "O", "O", "O", "O", "O", "O", "La", "Al", "La", "Al", "O", "O", "O", "O", "Al", "Al", "Al", "Ru", "Ru", "Ru", "Al", "Al", "Al", "Ru", "Ru", "Ru", "Al", "Al", "Al", "Ru", "Ru", "Ru", "Al", "Al", "Al", "Ru", "Ru", "Ru"], "positions_angstrom": [[-5.192, 0.827, 5.5], [-7.125, -2.988, 5.5], [-6.18, -1.087, 6.442], [-6.291, -4.184, 6.59], [-6.043, 2.012, 6.59], [-3.085, 1.086, 6.442], [-7.694, 1.06, 6.476], [-1.564, -1.055, 6.476], [-3.945, -1.035, 7.612], [-2.294, 3.178, 7.612], [-5.43, 1.244, 8.087], [-6.812, -3.35, 8.087], [-1.53, -1.082, 9.212], [-7.708, 1.101, 9.212], [-4.616, 0.005, 9.183], [-7.71, -2.17, 9.183], [-3.015, 1.014, 9.175], [-6.226, -0.996, 9.175], [-2.43, 3.291, 10.459], [-3.884, -1.201, 10.459], [-5.257, 1.106, 10.608], [-6.884, -3.141, 10.608], [-6.151, -1.07, 11.844], [-3.069, 1.104, 11.857], [-6.164, -4.359, 11.866], [-6.147, 2.214, 11.874], [-7.634, 1.018, 11.891], [-1.595, -0.971, 11.828], [-3.918, -1.008, 13.077], [-2.336, 3.16, 13.064], [-6.822, -3.341, 13.382], [-5.374, 1.277, 13.387], [-1.507, -1.06, 14.573], [-4.585, -0.029, 14.505], [-7.713, 1.144, 14.519], [-7.734, -2.093, 14.468], [-2.992, 1.048, 14.525], [-6.203, -1.012, 14.337], [-8.475, -0.918, 15.724], [-3.866, -1.221, 15.728], [-3.27, -1.99, 17.294], [-2.544, 0.962, 17.418], [-7.413, -0.792, 17.255], [-5.048, 0.158, 17.26], [-0.842, -1.077, 17.411], [-6.117, -2.959, 17.414], [-5.531, -1.293, 19.36], [-4.547, 1.618, 19.345], [-6.611, -4.188, 19.491], [-2.977, -0.565, 19.35], [-8.126, -1.994, 19.374], [-4.01, -3.476, 19.23], [-3.495, -2.013, 21.399], [-2.467, 0.9, 21.399], [-7.614, -0.556, 21.399], [-5.041, 0.172, 21.399], [-0.921, -1.285, 21.399], [-6.068, -2.741, 21.399], [-5.554, -1.285, 23.504], [-4.527, 1.628, 23.504], [-6.582, -4.198, 23.504], [-2.981, -0.556, 23.504], [-8.128, -2.013, 23.504], [-4.008, -3.469, 23.504]]}, "run_times": ["search of a film's placings with PET-MAD (64 atoms): 45 s on 16 vCPUs (Intel Xeon).", "r²SCAN+rVV10 relaxation of a slab, 5 runs (24 to 64 atoms): 33 to 378 s each on 16 vCPUs (AMD EPYC).", "r²SCAN+rVV10 levels of a slab (64 atoms): 23 s on 16 vCPUs (AMD EPYC)."]}